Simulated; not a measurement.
{"what": "Modifying a surface, as before an etch: added HF, on diamond(100)-(2×1), with one H on each dimer atom", "coverage": "4 HF molecules in the cell, which is 4.0 per nm², or 1/4 for each (1×1) cell of the unreconstructed face", "series": "The coverage changes, through 1, 2, 3, 4 and 6 in the cell.", "method": "Plane-wave PAW DFT in our DFT code, with a smooth cutoff centred on 570 eV, a Γ-centred 3×3 mesh, a dipole correction, and Gaussian smearing of 0.02 eV, extrapolated to zero. Slabs and gases were relaxed in r²SCAN+rVV10. RPBE, rev-vdW-DF2 and HSE06 are single points on the r²SCAN+rVV10 structures and lattice, and of those only rev-vdW-DF2 has dispersion. The cell keeps the untreated lattice, so a modified layer can be strained. Energies have no zero-point, thermal or spin–orbit terms, and none is a barrier. Each slab's energy had a search for lower electronic states, spin-polarised ones included (a lighter one in HSE06). Each gas is the lowest of a few shapes, in each functional's own lowest spin, which needn't be the measured ground state.", "starting_surface": "C₁₂₈H₃₂, over 101.2 Å². The slab was cut from the bulk crystal, with 8 atomic layers and a back of H-ended dimers. The lowest 3 layers and their H are held.", "search": "Basin hopping with short anneals, on the learned potentials PET-MAD-XS and PET-MAD-S (1.6), which have no spin, tried 9,056 structures, with the added atoms on the surface, in its bonds and beneath it. From the lowest, 400 more were tried on another learned potential. In at least one round the lowest there didn't count, as part of its layer had come off or stood too high. The lowest structures at a neighbouring coverage (after a further search) and with other added elements were also tried here, first on a learned potential. The surface's own atoms could move, but none was added or lost. A structure didn't count if a molecule had come off (but for a hydride that hydrogen bonds hold), if two like added atoms had bonded, if one lay among the held atoms, or if it stood over 6 Å above the starting top. DFT calculated 20 of them and relaxed 10, with PET-MAD-S choosing the optimiser's steps. The lowest in this cell needn't be the real surface's form, nor one that it can reach.", "known_errors": "This kind's check against measurements passed for structures, and missed for energies and levels. In r²SCAN+rVV10, 25 bond lengths of adatoms on metals, Si and Ge were off by a mean 1.3% (0.03 Å), and the commonest site was right in all 30 layers, though for I on Ni(100) the lowest structure was a rebuilt one, and not the measured overlayer. It overbound H, O, Cl and I on metals by a mean 12% of the bond to the free atom (0.41 eV in 14 cases, against a mark of 8%), and by 28% in the four with a halogen. On those 14, rev-vdW-DF2 erred by 12% and RPBE by 5%. They take the lowest calculated coverage, which can be below the measured one. In r²SCAN+rVV10, eight changes of a work function, ionisation energy or electron affinity were off by a mean 38% (0.51 eV, against a mark of 25%), and 11 of 12 measured signs were right. The largest error was 87% (2.6 eV), for O on diamond, where the search found a rebuilt layer that the real surface needn't have. No binding energy was checked on a semiconductor. Against nine measured enthalpies of reactions among main-group gases, the bare electronic energies were off by a mean 2% (0.16 eV) in r²SCAN+rVV10, 8% in RPBE, 5% in rev-vdW-DF2 and 2% in HSE06. Against four of tungsten's fluorides, which also lack spin–orbit coupling, r²SCAN+rVV10 overbound by a mean 7% (0.9 eV). Removal energies haven't been checked against measurements, and aren't etch rates. They can jump by several eV between coverages, with how well the hole heals. Of about 1,600 whose remaining atoms another calculation also reached, a fifth were over 10% lower with the rest in its lowest known form. RPBE's removal energies can be far below the others'. In one test each on Si, TiN and HfO₂, relaxing the slabs in RPBE at its own volume raised them by 1, 5 and 19% (up to 0.65 eV), which closed under a fifth of that difference. A second search, twice as hard and from another seed, ended over 0.05 eV a cell above or below the first in 3 of 78 plain overlayers, and in 33 of 76 rebuilt layers. Those 33 differed by a median 3% of the mean reaction energy (0.04 eV), and four by over 10%. On the same structures and one k-point, VASP differed from our DFT code by a mean 0.7% in both 173 reaction energies (0.01 eV) and 100 removal energies (0.03 eV). Lower structures can still have been missed. A rebuilt layer's shift of levels depends on the structure that its search ended in, which all the methods share. In 76 such layers a second search moved it by a mean 22% (0.24 eV) in r²SCAN+rVV10, and by up to 2 eV, with a change of sign. It moved 78 plain overlayers' shifts by a mean 4%, and seven of those by 0.05 to 0.5 eV.", "lowest_structure_in_r²SCAN+rVV10": "Back bonds broken in the cell: 1. Added atoms that lie beneath a neighbour, other than H on N, O or a halogen: 0. Still whole: 3 of the 4 HF. A whole HF that only dispersion holds didn't count, and might be lower.", "reaction_energies_eV (negative is downhill)": [{"reaction": "HF(g) → HF(surface, split or whole)", "mean_from_the_starting_surface": {"r²SCAN+rVV10": -0.1, "RPBE": 0.28, "rev-vdW-DF2": -0.02, "HSE06": 0.09}, "methods_on_its_sign": "they disagree", "mean_from_3_to_4_in_the_cell": {"r²SCAN+rVV10": -0.48, "RPBE": -0.22, "rev-vdW-DF2": -0.43, "HSE06": -0.34}}], "taking_off_an_atom": {"about": "The energy to take one atom of the surface into the gas, alone or with ligands from within 5 Å. PET-MAD-S ranked up to 12 unlike atoms that have enough within that reach, mostly with only their own and the nearest others, and DFT relaxed what the easiest of those left behind. That had no further search, so each value is an upper bound on its reaction's energy in this cell. A lone atom was taken from a modified site. Bonds and moves are net changes, since a like atom can drop into the hole. Only these products were tried.", "from_this_surface": [{"leaves_as": "CH₂(g)", "its_unpaired_electrons_in_r²SCAN+rVV10": 2, "energy_eV": {"r²SCAN+rVV10": 6.0, "RPBE": 5.08, "rev-vdW-DF2": 6.03, "HSE06": 6.23}, "methods_on_the_sign": "they agree", "bonds_cut": {"C–C": 2}, "its_ligands": "It had 2 of its 2 ligands already.", "atoms_tried": 12, "largest_move_of_the_rest_Å": 0.54}], "from_the_starting_surface": [{"leaves_as": "CH(g)", "its_unpaired_electrons_in_r²SCAN+rVV10": 1, "energy_eV": {"r²SCAN+rVV10": 10.74, "RPBE": 10.02, "rev-vdW-DF2": 10.79, "HSE06": 11.13}, "methods_on_the_sign": "they agree", "bonds_cut": {"C–C": 3}, "its_ligands": "It had 1 of its 1 ligand already.", "atoms_tried": 3, "largest_move_of_the_rest_Å": 0.38}], "gave_no_value": ["CF₂", "CF₄"]}, "the_modified_layer": {"about": "All in r²SCAN+rVV10, as means over each group. For the surface's own atoms, two numbers are the values before and after the modification. Bonds are judged by distance. A back bond joins two of the starting surface's atoms, other than H and terminal groups, and counts as broken once it's 25% longer or another atom has gone into it. ICOHP (more negative for a stronger covalent bond, and not a bond energy) and the bond order ICOBI come from our DFT code's own, still provisional projection, and compare only between bonds of the same elements. Bader's charges are left out where their basins are in doubt. Löwdin's depend on the projection, and show only trends. The starting surface already has atoms like the added ones, so which count as added, here and in the structure, goes only by matching their places, and differs from the net change. That also counts any contact that has only slipped across our limit for a bond, with hardly a move.", "added_atoms": [{"atoms": "3 F, bonded to 1 H", "height_over_those_Å": 0.19, "Bader_charge_e": -0.77, "Löwdin_charge_e": -0.46, "F–H": {"length_Å": 0.951, "ICOHP_eV": -9.13, "ICOBI": 0.63}}, {"atoms": "1 F, bonded to 1 C", "height_over_those_Å": 1.33, "Bader_charge_e": -0.68, "Löwdin_charge_e": -0.29, "F–C": {"length_Å": 1.452, "ICOHP_eV": -9.62, "ICOBI": 0.76}}, {"atoms": "2 H, bonded to 1 C", "height_over_those_Å": 0.43, "Bader_charge_e": 0.01, "Löwdin_charge_e": 0.18, "H–C": {"length_Å": 1.073, "ICOHP_eV": -9.28, "ICOBI": 0.9}}, {"atoms": "2 H, bonded to 1 F", "height_over_those_Å": 0.08, "Bader_charge_e": 0.75, "Löwdin_charge_e": 0.49, "H–F": {"length_Å": 0.947, "ICOHP_eV": -9.19, "ICOBI": 0.64}}], "net_change_in_the_count_of_H_atoms, by_their_bonds_to_atoms_other_than_H": {"H on C": 1, "H on F": 3}, "lowest_and_highest_added_atom_over_the_starting_top_Å": [-0.52, 2.16], "mean_distance_to_the_nearest_like_added_atom_Å": {"H": 2.85, "F": 2.51}, "the_surface's_atoms": [{"atoms": "1 C, bonded to 1 F of the added atoms", "rise_Å": -0.05, "Bader_charge_e": [0.01, 0.41], "change_of_Löwdin_charge_e": 0.44, "back_bonds_an_atom": {"before": 3.0, "kept": 3.0}, "kept_back_bonds": {"to": "C", "length_Å": [1.566, 1.551], "ICOHP_eV": [-10.07, -10.59], "ICOBI": [0.962, 0.958]}}, {"atoms": "2 C, bonded to 1 H of the added atoms", "rise_Å": 0.08, "Bader_charge_e": [0.01, 0.03], "change_of_Löwdin_charge_e": -0.16, "back_bonds_an_atom": {"before": 3.0, "kept": 2.0, "broken": 1.0}, "kept_back_bonds": {"to": "C", "length_Å": [1.538, 1.53], "ICOHP_eV": [-10.65, -10.7], "ICOBI": [0.972, 0.98]}}], "broken_back_bonds_in_the_cell": 1, "held_by_hydrogen_bonds_alone": {"HF": 3}}, "levels_eV": {"about": "The edges are the highest filled and lowest empty levels on the mesh, from the vacuum over the top face. The whole slab's are often states of its untreated back, so the upper half's take only levels with a third or more of their weight above about the starting slab's middle, and can jump by 1 eV or more as a level crosses that share. They are a thin slab's, which may be surface states, and aren't the bulk's ionisation energy or electron affinity.", "edges": {"r²SCAN+rVV10": {"before": {"whole_slab": [-4.39, -0.44], "upper_half": [-4.39, -0.44]}, "after": {"whole_slab": [-5.22, -1.26], "upper_half": [-5.22, -0.85]}}, "HSE06": {"before": {"whole_slab": [-4.87, -0.55], "upper_half": [-4.87, -0.55]}, "after": {"whole_slab": [-5.73, -1.41], "upper_half": [-5.73, -0.91]}}}, "rise_of_the_vacuum_level_over_the_held_atoms'_potential": {"r²SCAN+rVV10": 0.83, "RPBE": 0.81, "rev-vdW-DF2": 0.8, "HSE06": 0.86}}, "other_structures": {"others_that_r²SCAN+rVV10_relaxed_to_within_0.01_to_0.2_eV_a_cell": 4, "some_with_other_sites_or_bonds (which needn't be the next lowest)": [{"r²SCAN+rVV10_energy_above_this_one_eV_a_cell": 0.0, "added_atoms": "3 F bonded to 1 H; 3 H bonded to 1 F; 1 F bonded to 1 C; 1 H bonded to 1 C. Broken bonds of the surface's own: 1."}]}, "structure": {"about": "Relaxed in r²SCAN+rVV10, in Cartesian Å, and without its 80 deepest atoms.", "cell": [[10.062, 0.0, 0.0], [0.0, 10.062, 0.0], [0.0, 0.0, 28.0]], "added": ["F 8.98 7.76 12.30", "H 9.92 7.56 12.29", "F 1.38 7.34 12.27", "H 8.76 9.37 12.13", "F 8.69 0.23 11.95", "F 2.52 6.20 10.39", "H 7.55 9.90 9.64", "H 7.55 5.24 9.61"], "others": ["H 1.80 6.91 11.53", "H 5.01 8.80 10.14", "H 2.52 8.76 10.14", "H 0.02 8.81 10.14", "H 2.52 3.75 10.13", "H 10.06 3.76 10.13", "H 7.55 3.66 10.13", "H 5.04 3.76 10.12", "H 5.02 6.32 10.12", "H 0.00 6.31 10.12", "H 7.55 1.39 10.10", "H 2.51 1.28 10.10", "H 10.05 1.28 10.10", "H 5.04 1.28 10.10", "H 7.55 8.30 10.08", "H 7.55 6.84 10.05", "C 7.55 8.92 9.20", "C 7.55 6.22 9.18", "C 5.03 8.39 9.13", "C 10.06 8.39 9.13", "C 2.52 3.34 9.12", "C 5.03 6.75 9.12", "C 10.06 6.75 9.12", "C 10.06 3.34 9.11", "C 5.03 3.34 9.11", "C 2.52 8.38 9.11", "C 2.52 1.72 9.10", "C 10.06 1.72 9.10", "C 5.03 1.72 9.10", "C 7.55 3.32 9.09", "C 7.55 1.74 9.07", "C 2.52 6.78 9.06", "C 6.29 8.79 8.33", "C 8.80 8.79 8.33", "C 3.78 8.74 8.32", "C 1.25 8.74 8.31", "C 1.26 3.70 8.31", "C 3.77 3.70 8.31", "C 6.29 6.35 8.31", "C 8.80 6.35 8.31", "C 6.28 3.70 8.30", "C 8.81 3.70 8.30", "C 3.78 6.40 8.29", "C 1.25 6.40 8.29", "C 3.77 1.37 8.29", "C 1.26 1.37 8.29", "C 6.28 1.37 8.27", "C 8.81 1.37 8.27", "C 3.77 5.03 7.49", "C 1.26 5.03 7.49", "C 3.77 0.01 7.49", "C 1.26 0.01 7.49", "C 6.27 0.02 7.47", "C 8.82 0.02 7.47", "C 6.27 5.02 7.47", "C 8.83 5.02 7.47", "C 6.33 7.59 7.37", "C 8.76 7.59 7.37", "C 3.78 7.59 7.31", "C 1.25 7.59 7.31", "C 3.77 2.56 7.31", "C 1.26 2.56 7.30", "C 6.28 2.56 7.30", "C 8.81 2.56 7.30", "C 2.52 5.04 6.57", "C 2.52 0.01 6.57", "C 7.55 0.01 6.56", "C 7.55 5.03 6.56", "C 5.03 5.03 6.56", "C 5.03 0.01 6.56", "C 0.00 0.01 6.56", "C 0.01 5.03 6.56", "C 5.05 7.58 6.48", "C 10.04 7.58 6.48", "C 7.55 7.58 6.48", "C 2.52 7.59 6.46", "C 2.52 2.56 6.46", "C 7.55 2.56 6.45", "C 5.03 2.56 6.45", "C 0.00 2.56 6.45"]}, "run_times": ["r²SCAN+rVV10 relaxation of the starting surface in our DFT code, with other functionals' single points (160 atoms): 915 s on 16 vCPUs (Intel Xeon).", "r²SCAN+rVV10 relaxations of a gas in our DFT code, with other functionals' single points, 3 runs (2 to 3 atoms): 404 to 1,851 s each on 8 vCPUs (AMD EPYC).", "relaxations with the treatment undone, on the learned potential PET-MAD-S (1.6): 56 s on 16 vCPUs (Intel Xeon 6975P-C).", "r²SCAN+rVV10 relaxations of the surfaces that products leave behind, in our DFT code, with other functionals' single points, 3 runs (158 to 165 atoms): 962 to 6,052 s each on 16 vCPUs (AMD EPYC, Intel Xeon).", "HSE06 single points in our DFT code, from r²SCAN+rVV10's states, 2 runs (158 to 165 atoms): 101 to 229 s each on one H100.", "a look for atoms to remove, on the learned potential PET-MAD-S (1.6), 2 runs: 74 to 237 s each on 16 vCPUs (AMD EPYC 9755, Intel Xeon).", "basin hopping on the learned potentials PET-MAD-XS and PET-MAD-S (1.6), 4 runs (168 atoms): 4,078 to 5,875 s each on 16 vCPUs (AMD EPYC, Intel Xeon).", "random changes to structures, with no calculation, 2 runs: 16 to 17 s each on 4 vCPUs (Intel Xeon).", "relaxations with a learned potential, and not DFT, 5 runs (168 atoms): 1 to 57 s each on one shared H100.", "r²SCAN+rVV10 relaxations of a coverage's candidates in our DFT code, with other functionals' single points (168 atoms): 2,747 s on 16 vCPUs (AMD EPYC)."]}